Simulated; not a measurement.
{"formula": "Sc4Ir3Ga", "space_group": "P4/mmm", "property": "plasma frequency and Fermi velocity", "method": {"name": "r²SCAN", "program": "The DFT code and BoltzTraP2 26.3.1", "known_error": "In our tests on 28 metals, its plasma frequencies missed the measured ones by 13% in the median and were mostly too high, most of all in the magnets Fe and FeSn, at 1.7 and 2.6 times the measured."}, "notes": ["BoltzTraP2 interpolated the bands from 904 irreducible k-points. The sums over the Fermi surface are at 300 K, without spin–orbit coupling. The plasma frequency is Drude's, unscreened. All electrons are taken to have one mean free path λ, which isn't calculated. Correlations that make electrons heavier are left out.", "These are the figures of the magnetic order that is given, and can change much with that order."], "caution": "The crystal's structure or ground state is in some doubt; see the notes after the results.", "structure": {"cell": {"a": 4.602, "c": 6.436}, "sites": [["Sc", "4i", 0, 0.5, 0.2455], ["Ir", "1a", 0, 0, 0], ["Ir", "1b", 0, 0, 0.5], ["Ir", "1c", 0.5, 0.5, 0], ["Ga", "1d", 0.5, 0.5, 0.5]], "relaxed_in": "r²SCAN", "starting_structure": "a calculated one from the Alexandria database"}, "values": {"plasma_frequency_eV": 3.98, "rms_fermi_velocity_1e5_m_per_s": 5.24, "resistivity_times_mean_free_path_1e-16_ohm_m2": 17.1, "lowest_plasma_frequency_eV": 3.46, "highest_plasma_frequency_eV": 4.22, "resistivity_times_mean_free_path_along_best_axis_1e-16_ohm_m2": 15.1, "resistivity_times_mean_free_path_along_worst_axis_1e-16_ohm_m2": 23.6, "spin_polarisation_of_current_percent": 33}, "ground_state": {"method": "r²SCAN", "program": "dft", "energy_above_hull_meV_per_atom": 27, "magnetic_order": "ferromagnetic", "kind_of_order_is_decided_in_this_method": false}, "notes_on_the_results": {"notes": ["The plasma frequency is 4.22 eV in the ab plane and 3.46 along c, with a root mean square of 3.98.", "The resistivity times λ is 15.1 × 10⁻¹⁶ Ω m² in the ab plane and 23.6 along c, with a harmonic mean of 17.1.", "The mean plasma frequency is 3.25 eV for the majority spin and 2.30 eV for the minority spin, which add in squares. In these sums the two spins have 0.23 and 0.14 states per eV and atom, with root-mean-square velocities of 5.45 and 4.89 × 10⁵ m/s. With one relaxation time, the current's spin polarisation is 33%, in favour of the majority spin.", "The remaining notes are on the crystal's structure and ground state.", "The magnetic order is undecided, since the lowest states are too close to rank with confidence. DFT often gives a metal weak moments that the real one lacks, so this one's may not be real."]}, "run_times": {"this_property": ["r²SCAN single point with band energies, 8 runs (8 atoms, 640 k-points, spin-polarised): from 12 s (bands at 60 k-points) to 23 s (bands at 320 k-points) on 16 vCPUs (AMD EPYC), summing to 2.6 min.", "BoltzTraP2, band interpolation and Boltzmann transport, 4 runs (8 atoms, 14 bands): from 6 s (144 irreducible k-points) to 22 s (904 irreducible k-points) on 4 vCPUs (AMD EPYC), summing to 47 s.", "Together these used 45 vCPU-minutes."]}}